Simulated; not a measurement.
{"formula": "MoO2", "space_group": "Fm-3m", "property": "lattice thermal conductivity", "of": {"temperature_K": 300}, "method": {"name": "the phonons' Boltzmann equation with three-phonon, four-phonon and isotope scattering but none by spins, and wave-like tunnelling between branches, on forces from r²SCAN+U", "program": "The DFT code, phono3py 4.13 and FourPhonon 1.3, with our own scripts for the force constants", "known_error": "In our test of r²SCAN near 300 K on 44 crystals that are bonded in three dimensions, it lay typically 13% above single crystals' measured values and 50% above polycrystals', and one in ten was off by a factor of 2. None of those was a metal or a magnet, or held hydrogen."}, "notes": ["The conductivity is a mean over directions, for the perfect lattice as it is at 0 K, whether or not that survives to this temperature.", "The force constants were fitted to the forces in 70 randomly displaced supercells, with Born charges found by perturbation theory with PBEsol+U, on the crystal as relaxed in that, with a U of 4.38 eV on Mo.", "The forces are those of the ferromagnetic state that was calculated, at 0 K. Heat that the spins carry is left out, and so is their scattering of phonons. That scattering would lower the lattice's part, above all where the spins are disordered. In our test at 300 K, MnF₂, MnO and MnTe, and NiO and Fe₂O₃ with a U, came out at 0.7 to 1.4 times their measured conductivities, but Cr₂O₃ at 3.4 times.", "The strongest bonds set the cubic forces' share, which says little of a loosely held atom.", "The carriers' medians are weighted by the heat that each mode carries, and that of the free path needn't be the product of the other two. These medians follow whichever modes still carry the heat, so more scattering can raise them.", "Branches are counted from the lowest at each wavevector.", "The phonons' mesh has 4,913 wavevectors, and a listed mode's share of the heat is that of all its equivalent wavevectors together. The modes nearest Γ also stand for the longer waves that the mesh misses, so their shares, and those of the lowest frequencies, depend on the mesh.", "Tunnelling between branches is in the conductivity, and is left out of the shares of the heat and of the medians.", "The grains' walls are taken to scatter every phonon.", "The heat capacity and the diffusivity too are the vibrations' alone.", "Wavevectors q are in the reciprocal axes of the conventional cell.", "The remaining notes are on the crystal's structure and ground state.", "The gap in r²SCAN+U may be too narrow, but a U on Mo or W can also open a gap in a crystal that is really a metal.", "r²SCAN+U can choose the wrong magnetic order, or give one to a crystal that really has none."], "caution": "The crystal's structure or ground state is in some doubt; see the notes after the results.", "values": {"conductivity_W_per_m_K": 41, "isotopically_pure_conductivity_W_per_m_K": 43, "conductivity_in_100_nm_grains_W_per_m_K": 23, "frequency_below_which_heat_is_carried_in_100_nm_grains_cm-1": {"50%": 190, "90%": 477}, "percent_of_heat_by_the_lowest_three_branches_in_100_nm_grains": 73, "lattice_thermal_diffusivity_mm2_per_s": 14, "isochoric_heat_capacity_MJ_per_m3_K": 2.92, "heat_carriers": {"median_free_path_nm": 69, "median_speed_km_per_s": 5.1, "median_lifetime_ps": 13, "percent_of_heat_capacity_that_carries_half_the_heat": 1.7}, "frequency_below_which_heat_is_carried_cm-1": {"50%": 127, "90%": 436}, "percent_of_heat_by_frequency_cm-1": {"0 to 50": 13, "50 to 100": 25, "100 to 150": 19, "150 to 200": 14, "200 to 250": 6, "250 to 300": 5, "300 to 350": 2, "350 to 400": 2, "400 to 450": 4, "450 to 500": 4, "over 500": 4}, "percent_of_heat_by_branch": {"1": 23, "2": 29, "3": 32, "4": 5, "5": 4, "6": 5, "7 to 9": 2}, "modes_that_carry_the_most_heat": [{"branch": 1, "at": "q = (1/17, 1/17, 1/17)", "equivalent_wavevectors": 8, "frequency_cm-1": 37, "speed_km_per_s": 5.4, "lifetime_ps": 170, "percent_of_heat": 4.9}, {"branch": 2, "at": "q = (1/17, 1/17, 1/17)", "equivalent_wavevectors": 8, "frequency_cm-1": 37, "speed_km_per_s": 5.4, "lifetime_ps": 170, "percent_of_heat": 4.9}, {"branch": 3, "at": "q = (1/17, 1/17, 1/17)", "equivalent_wavevectors": 8, "frequency_cm-1": 56, "speed_km_per_s": 8.0, "lifetime_ps": 64, "percent_of_heat": 4.1}, {"branch": 3, "at": "q = (2/17, 0, 0)", "equivalent_wavevectors": 6, "frequency_cm-1": 73, "speed_km_per_s": 9.1, "lifetime_ps": 70, "percent_of_heat": 4.0}, {"branch": 3, "at": "q = (3/17, 1/17, 1/17)", "equivalent_wavevectors": 24, "frequency_cm-1": 114, "speed_km_per_s": 8.4, "lifetime_ps": 24, "percent_of_heat": 3.5}, {"branch": 3, "at": "q = (2/17, 2/17, 0)", "equivalent_wavevectors": 12, "frequency_cm-1": 94, "speed_km_per_s": 8.2, "lifetime_ps": 32, "percent_of_heat": 2.4}, {"branch": 2, "at": "q = (2/17, 2/17, 0)", "equivalent_wavevectors": 12, "frequency_cm-1": 65, "speed_km_per_s": 5.5, "lifetime_ps": 64, "percent_of_heat": 2.3}, {"branch": 2, "at": "q = (3/17, 1/17, 1/17)", "equivalent_wavevectors": 24, "frequency_cm-1": 65, "speed_km_per_s": 5.2, "lifetime_ps": 37, "percent_of_heat": 2.0}], "heat_capacity_weighted_anharmonic_linewidth_percent_of_frequency": 1.1, "cubic_forces_at_classical_thermal_displacements_percent_of_harmonic": 11, "four_phonon_percent_of_heat_carrying_phonons_scattering": 2, "tunnelling_percent_of_conductivity": 1}, "structure": {"cell": {"a": 4.938}, "sites": [["Mo", "4a", 0, 0, 0], ["O", "8c", 0.25, 0.25, 0.25]], "relaxed_in": "r²SCAN+U (U = 2.7 eV on Mo)", "starting_structure": "a calculated one from the Alexandria database"}, "ground_state": {"method": "r²SCAN+U", "program": "dft", "energy_above_hull_meV_per_atom": 0, "magnetic_order": "ferromagnetic"}, "notes_on_the_results": {"notes": ["The conductivity would be 2% higher without four-phonon scattering, and 1% lower in the relaxation-time approximation.", "Our own correction for the longest sound waves, which phono3py's mesh samples poorly, gives 10% of the conductivity.", "By the fitted force constants, the lowest optical mode at Γ is 423 cm⁻¹, with 75% of its kinetic energy on O and 25% on Mo; and the lowest mode of the waves that double the cell, at L, is 189 cm⁻¹, moving the atoms mostly across the wavevector, with 96% of its kinetic energy on Mo.", "A separate calculation of its harmonic spectrum, by frozen waves, found no imaginary mode at its own wavevectors.", "The remaining notes are on the crystal's structure and ground state.", "A U works against bonds between atoms of Mo or W, and favours moments in their place: in our tests with r²SCAN, it removed the pairs of MoO₂'s measured structure, and took the real La₂Mo₂O₇ from 9 to 67 meV per atom above the hull. Here such atoms have moments and lie near enough to bond, so those moments, the structure and any gap may be false, and the crystal may seem more stable than it is."]}, "run_times": {"this_property": ["Drawing of randomly displaced supercells: 1 s on 4 vCPUs (AMD EPYC).", "r²SCAN+U single point, 70 runs (spin-polarised): from 10 s (18 atoms, 16 k-points) to 37 s (27 atoms, 16 k-points) on 4 vCPUs (AMD EPYC), summing to 26 min.", "r²SCAN+U single point, 4 runs (30 atoms, spin-polarised): from 14 s (18 k-points) to 20 s (24 k-points) on 16 vCPUs (AMD EPYC), summing to 70 s.", "PBEsol+U single point, 5 runs (3 atoms, spin-polarised): from 4 s (7×7×7 k-mesh) to 7 s (11×11×11 k-mesh) on 4 vCPUs (AMD EPYC), summing to 28 s.", "PBEsol+U search for the lowest filling of the orbitals, 2 runs (3 atoms, 5×5×5 k-mesh, spin-polarised, light settings): 2 s each on 4 vCPUs (AMD EPYC).", "PBEsol+U relaxation (3 atoms, 7×7×7 k-mesh, spin-polarised, 5 steps): 8 s on 4 vCPUs (AMD EPYC).", "PBEsol+U single point with band energies, 3 runs (3 atoms, 11×11×11 k-mesh, spin-polarised): from 5 s (bands at 11 k-points) to 8 s (bands at 74 k-points) on 4 vCPUs (AMD EPYC), summing to 19 s.", "PBEsol+U DFPT permittivity and Born charges with their ground state (3 atoms, 7×7×7 k-mesh, 8×8×8 k-mesh for the field's response in a reduced basis, 12×12×12 k-mesh for the sum of the electric susceptibility, spin-polarised): 25 s on 4 vCPUs (AMD EPYC).", "phono3py and FourPhonon, phonon Boltzmann transport with three-phonon scattering and randomly sampled four-phonon processes, after a fit of force constants to given forces (3 atoms, 4,913 three-phonon q-points): 3.0 min on 16 vCPUs (AMD EPYC).", "Together these used 2.9 vCPU-hours."]}}